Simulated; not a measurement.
{"formula": "La2Cu2Au", "space_group": "C2/m", "property": "relaxed structure and formation energy", "method": {"name": "r²SCAN", "program": "our DFT code", "known_error": "On alloys and other crystals with few anions or none in our tests, it missed measured formation enthalpies by 0.05 eV per atom and volumes by 1.5% on average. Its competing phases and elements may have used any of our builds. Put on one zero, their energies agreed within 0.13 meV per atom in nine of ten, but about one magnetic run in fifty ended in another state."}, "notes": ["The values with spin–orbit coupling rest on a further run, with no atom moved. All the others leave it out. In our tests on six compounds, our DFT code and VASP differed by 0.01 eV per atom on average in the coupling's effect on the formation energy.", "The hull is built from a list of measured and predicted phases of these elements, in the same method. Most of those were relaxed by a learned potential and then loosely by DFT, which in a few left the potential's cell as it was.", "In our tests the cohesive energies of 22 transition metals missed by 0.4 eV per atom on average, and a compound carries its elements' errors in proportion.", "The states at the Fermi level are averaged over about 0.1 eV.", "A label such as La1 counts that element's sites, in the structure's order.", "The formation energy is relative to double hcp La, fcc Cu and fcc Au.", "Our list of phases has no other structure of this formula, so none was compared."], "values": {"formation_energy_eV_per_atom": -0.413, "energy_above_hull_meV_per_atom": 64, "cohesive_energy_eV_per_atom": 4.23, "band_gap_eV": 0.0, "states_at_fermi_level_per_eV_per_atom": 0.75, "unenhanced_sommerfeld_coefficient_mJ_per_K2_per_mol_of_atoms": 1.76, "density_g_per_cm3": 8.4, "volume_Å3_per_atom": 23.81, "magnetic_order": "none", "formation_energy_with_spin_orbit_eV_per_atom": -0.428, "band_gap_with_spin_orbit_eV": 0.0, "states_at_fermi_level_with_spin_orbit_per_eV_per_atom": 0.75, "dimensions_of_bonding": 3, "is_polar": false, "nearest_neighbours_Å": {"Cu–Cu": 2.43, "Cu–Au": 2.62, "La–Cu": 3.11}, "neighbours": {"La1": "7 Cu at 3.11 to 3.45 Å, 4 Au (2 at 3.12, 1 at 3.17 and 1 at 3.30 Å) and 2 La at 3.77 and 3.84 Å", "La2": "6 Cu at 3.11 to 3.22 Å, 2 Au at 3.17 Å and 4 La (1 at 3.80, 1 at 3.84 and 2 at 3.88 Å)", "Cu1": "1 Cu at 2.43 Å, 2 Au at 2.62 Å and 6 La at 3.11 to 3.22 Å", "Cu2": "1 Cu at 2.54 Å, 1 Au at 2.68 Å (Cu–Cu–Au 113°) and 7 La at 3.11 to 3.45 Å", "Au": "3 Cu (2 at 2.62 and 1 at 2.68 Å) and 6 La (2 at 3.12, 3 at 3.17 and 1 at 3.30 Å)"}, "lowest_mixture_of_other_formulas": [{"formula": "LaCu2", "space_group": "P6/mmm", "share_of_atoms": 0.6, "formation_energy_eV_per_atom": -0.195, "structure_is_from": "the Materials Project"}, {"formula": "LaAu", "space_group": "Cmcm", "share_of_atoms": 0.4, "formation_energy_eV_per_atom": -0.9, "structure_is_from": "the Materials Project"}], "energy_above_that_mixture_meV_per_atom": 64}, "structure": {"cell": {"a": 10.654, "b": 4.405, "c": 11.397, "beta": 117.1}, "sites": [["La", "4i", 0.0456, 0, 0.3583], ["La", "4i", 0.1977, 0, 0.111], ["Cu", "4i", 0.3743, 0, 0.427], ["Cu", "4i", 0.4864, 0, 0.1051], ["Au", "4i", 0.2665, 0, 0.6758]], "relaxed_in": "r²SCAN", "before_relaxation": {"source": "a calculated one from the Alexandria database", "space_group": "C2/m", "cell": {"a": 10.768, "b": 4.427, "c": 11.309, "beta": 116.79}, "sites": [["La", "4i", 0.0412, 0, 0.3556], ["La", "4i", 0.1953, 0, 0.1106], ["Cu", "4i", 0.3736, 0, 0.4291], ["Cu", "4i", 0.4828, 0, 0.1054], ["Au", "4i", 0.2684, 0, 0.6745]]}}, "notes_on_the_results": {"notes": ["DFT reaches this structure both by itself and after a learned potential has taken the relaxation's first steps. No distortion of lower symmetry was looked for, except any that an order of spins or orbitals brings, so the crystal may be unstable against one.", "No lower state came from starting with parallel or opposed spins."]}, "run_times": {"relaxation_and_ground_state": ["The learned potential PET-MAD, first guess at the structure, which DFT may not use (10 atoms): 10 s on 4 vCPUs (Intel Xeon).", "Our DFT code, r²SCAN single point, 5 runs (10 atoms): from 9 s (144 k-points, light settings) to 42 s (50 k-points, spin-polarised) on 4 vCPUs, summing to 2.5 min.", "Our DFT code, r²SCAN single point, 9 runs: from 10 s (10 atoms, 144 k-points, spin-polarised, light settings) to 71 s (20 atoms, 72 k-points, spin-polarised, light settings) on 16 vCPUs, summing to 4.0 min.", "Our DFT code, r²SCAN relaxation, 2 runs (10 atoms): 8 s (72 k-points, 3 steps) and 19 s (200 k-points, 8 steps) on 16 vCPUs.", "Our DFT code, r²SCAN single point with band energies (10 atoms, 200 k-points, bands at 278 k-points): 26 s on 16 vCPUs (AMD EPYC).", "Our DFT code, r²SCAN single point with density of states (10 atoms, 100 k-points, 800-point k-mesh for the density of states): 17 s on 16 vCPUs (AMD EPYC).", "Our DFT code, r²SCAN+SOC single point with density of states (10 atoms, 100 k-points, 800-point k-mesh for the density of states): 48 s on 16 vCPUs (AMD EPYC).", "Together these used 1.8 vCPU-hours."]}}